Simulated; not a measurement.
{"formula": "Na2RhTeO6", "space_group": "R3", "property": "Bader charges", "method": {"name": "r²SCAN, with Bader's analysis of the density", "program": "our DFT code", "known_error": "In our tests on over 100 crystals, our DFT code's and VASP's mean charges of an element differed by 0.01 e in the median, and by about 0.3 e at most, in perchlorates, where our DFT code's match a calculation with all the electrons."}, "notes": ["Sites are numbered by element in the order of the structure's list, and are given only where an element's atoms differ by 0.05 e or more.", "A range is over the atoms of one site, which the magnetic order or its distortion makes unlike.", "A Bader charge is not an oxidation state: in a salt it's usually smaller, and in an alloy it also counts how the atoms share the space.", "Our own script averages the atoms' charges, and gives any maximum of the density on a bond between two like atoms of a non-metal or metalloid to those atoms.", "The values leave out spin–orbit coupling.", "The remaining notes are on the crystal's structure and ground state.", "The magnetic orders were compared without spin–orbit coupling, which is strong on Rh, and can change which is lowest.", "r²SCAN can choose the wrong magnetic order, or give one to a crystal that really has none."], "caution": "The crystal's structure or ground state is in some doubt; see the notes after the results.", "values": {"mean_charges_e": {"Na": 0.89, "Rh": 1.64, "Te": 3.32, "O": -1.12}, "charges_of_unlike_sites_e": {"O1": {"from": -1.16, "to": -1.08}, "O2": {"from": -1.15, "to": -1.07}}, "mean_basin_volumes_Å3": {"Na": 8.3, "Rh": 11.2, "Te": 8.9, "O": 14.8}}, "structure": {"cell": {"a": 5.238, "c": 15.808}, "sites": [["Na", "3a", 0, 0, 0], ["Na", "3a", 0, 0, 0.2817], ["Rh", "3a", 0, 0, 0.4753], ["Te", "3a", 0, 0, 0.8019], ["O", "9b", -0.0003, 0.3803, 0.0691], ["O", "9b", 0.0528, 0.7045, 0.5415]], "relaxed_in": "r²SCAN", "starting_structure": "a calculated one, made by putting other elements into a structure from the Materials Project or the Crystallography Open Database and relaxing it with the learned potential PET-OMat"}, "ground_state": {"method": "r²SCAN", "program": "our DFT code", "energy_above_hull_meV_per_atom": 6, "magnetic_order": "antiferromagnetic", "kind_of_order_is_decided_in_this_method": false}, "notes_on_the_results": {"notes": ["The remaining notes are on the crystal's structure and ground state.", "The magnetic order is undecided, since the lowest states are too close to rank with confidence.", "The gap depends on the order: in r²SCAN and on the same k-points, another state, with a net moment of 1.0 μB per formula unit, has a gap that is 0.13 eV narrower.", "In its magnetic order, a distortion strains the crystal by up to 0.6% and shifts atoms by up to 0.06 Å, which is averaged out in the structure that is given.", "Without a U, the gap in r²SCAN of a compound with moments on an open d shell can be several times too narrow."]}, "run_times": {"this_property": ["Our DFT code, r²SCAN single point with Bader charges (40 atoms, 72 k-points, spin-polarised): 5.7 min on 16 vCPUs (Intel Xeon)."]}}